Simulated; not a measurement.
{"formula": "Ca3GeN3", "space_group": "R-3", "property": "Seebeck coefficient against doping and temperature", "of": {"carriers": "holes"}, "method": {"name": "Boltzmann equation at a constant relaxation time, on r²SCAN's bands with spin–orbit coupling", "program": "The DFT code and BoltzTraP2 26.3.1", "known_error": "In our tests on 18 doped crystals with gaps under 1 eV in r²SCAN, it missed 76 measured coefficients by 24 μV/K in the median, and nine in ten by under 100."}, "notes": ["BoltzTraP2 interpolated the bands from 211 k-points that symmetry leaves distinct, and misses further points near the edges by about 1 meV.", "Each mass is that of one parabolic band with as many holes and the same conductivity or Seebeck coefficient. Those are of the holes alone, and count the undoped crystal's own among them.", "The values without an axis are for grains of all orientations side by side.", "While one sign of carrier conducts, the coefficient depends on how the relaxation time changes with energy, and not on its length. The second set of values has scattering in proportion to the density of states, which in doped crystals missed measurements by more, nearly always falling short, and sometimes had the wrong sign.", "The highest power factor is sought among the dopings of 10¹⁷ to 10²¹ per cm³ that give the coefficient the carriers' own sign, and leave the Fermi level within 0.5 eV of the gap.", "Doping only moves the Fermi level in the static crystal's bands, which is crude at 10²¹ per cm³. Phonon drag and polarons are left out, and whether the crystal can be so doped or so heated isn't calculated."], "caution": "Some of these results are doubtful; see the notes after them.", "values": {"net_doping_per_cm3": [1e+18, 1e+19, 1e+20, 1e+21], "seebeck_coefficient_microvolt_per_K": {"300 K": [635, 438, 245, 85], "600 K": [697, 519, 322, 134], "900 K": [-31, 467, 354, 158]}, "seebeck_coefficient_with_scattering_by_density_of_states_microvolt_per_K": {"300 K": [578, 380, 191, 54], "600 K": [550, 472, 278, 106], "900 K": [-409, 150, 324, 146]}, "seebeck_coefficient_by_axis_microvolt_per_K": {"a": {"300 K": [646, 448, 255, 95], "600 K": [686, 534, 338, 150], "900 K": [-236, 401, 370, 175]}, "c": {"300 K": [631, 433, 240, 80], "600 K": [703, 512, 315, 126], "900 K": [246, 508, 346, 149]}}, "conductivity_over_relaxation_time_1e18_per_ohm_m_s": {"300 K": [0.019, 0.19, 1.9, 16], "600 K": [0.017, 0.16, 1.6, 14], "900 K": [0.076, 0.15, 1.4, 12]}, "conductivity_over_relaxation_time_by_axis_1e18_per_ohm_m_s": {"a": {"300 K": [0.0085, 0.085, 0.85, 8.0], "600 K": [0.0082, 0.08, 0.79, 7.5], "900 K": [0.066, 0.087, 0.73, 6.9]}, "c": {"300 K": [0.041, 0.41, 4.0, 32], "600 K": [0.033, 0.33, 3.2, 28], "900 K": [0.097, 0.28, 2.6, 23]}}, "undoped_seebeck_coefficient_microvolt_per_K": {"600 K": -198, "900 K": -164}, "undoped_seebeck_coefficient_with_scattering_by_density_of_states_microvolt_per_K": {"600 K": -624, "900 K": -435}, "undoped_seebeck_coefficient_by_axis_microvolt_per_K": {"a": {"600 K": -469, "900 K": -329}, "c": {"600 K": 242, "900 K": 109}}, "undoped_conductivity_over_relaxation_time_1e18_per_ohm_m_s": {"600 K": 0.0037, "900 K": 0.081}, "undoped_conductivity_over_relaxation_time_by_axis_1e18_per_ohm_m_s": {"a": {"600 K": 0.0035, "900 K": 0.076}, "c": {"600 K": 0.0043, "900 K": 0.092}}, "undoped_carriers_of_each_sign_per_cm3": {"600 K": 7.8e+16, "900 K": 1.9e+18}, "fermi_level_below_the_valence_band_top_eV": {"300 K": [-0.13, -0.07, 0.0, 0.1], "600 K": [-0.31, -0.19, -0.07, 0.08], "900 K": [-0.45, -0.34, -0.16, 0.05]}, "conductivity_mass_in_electron_masses": {"300 K": [1.5, 1.5, 1.5, 1.7], "600 K": [1.7, 1.7, 1.8, 2.0], "900 K": [2.0, 2.0, 2.1, 2.3]}, "seebeck_mass_in_electron_masses": {"300 K": [3.0, 3.0, 3.0, 3.0], "600 K": [2.8, 2.8, 2.8, 2.6], "900 K": [2.5, 2.5, 2.4, 2.2]}, "highest_power_factor_over_relaxation_time_1e10_W_per_m_K2_s": {"300 K": 14, "600 K": 27, "900 K": 32}, "doping_at_that_power_factor_per_cm3": {"300 K": 4e+20, "600 K": 6e+20, "900 K": 7e+20}, "seebeck_coefficient_at_that_power_factor_microvolt_per_K": {"300 K": 147, "600 K": 173, "900 K": 188}, "gap_of_these_bands_eV": 0.79}, "structure": {"cell": {"a": 9.176, "c": 9.289}, "sites": [["Ca", "18f", 0.047, 0.2783, 0.1755], ["Ge", "6c", 0, 0, 0.3695], ["N", "18f", 0.0426, 0.2143, 0.6951]], "relaxed_in": "r²SCAN", "starting_structure": "a calculated one from the Open Quantum Materials Database"}, "ground_state": {"method": "r²SCAN", "program": "dft", "energy_above_hull_meV_per_atom": 0, "magnetic_order": "none"}, "notes_on_the_results": {"notes": ["The undoped crystal's own electrons and holes change the coefficient by 10 μV/K or more up to 10¹⁸ per cm³ at 600 K and up to 10¹⁹ at 900 K, and the second set's often at heavier doping and lower temperature too. Those values, of which some even have their sign reversed, hang on the gap, and on giving electrons and holes the same relaxation time. r²SCAN usually makes a gap too narrow. HSE06 gives these bands a gap of 1.26 eV.", "The bands have a gap of 0.79 eV, against a gap of 0.79 eV without spin–orbit coupling.", "Within 0.3 eV of their top, the valence bands have maxima at a point near k = (0, 0, 0.6) (2 valleys). Here k is in the reciprocal axes of the conventional cell. Valleys with a barrier of under 15 meV between them count as one.", "The undoped values hang on the gap, and the coefficient above all on the assumption that electrons and holes have the same relaxation time. At 600 K they hold only for a perfect crystal, since a real one's defects can outnumber so few carriers. At 300 K the gap is too wide for the sums to give them.", "The remaining notes are on the crystal's structure and ground state.", "At its size, the gap in r²SCAN is typically 20 to 40% too narrow, by our tests, and can be under half the real one."]}, "run_times": {"this_property": ["r²SCAN+SOC single point with band energies, 3 runs (14 atoms, 100 k-points): from 20 s (bands at 32 k-points) to 42 s (bands at 146 k-points) on 16 vCPUs (AMD EPYC), summing to 85 s.", "BoltzTraP2, band interpolation and Boltzmann transport (14 atoms, 4 bands, 211 irreducible k-points): 3 s on 4 vCPUs (Intel Xeon).", "BoltzTraP2, band interpolation and search for valleys (14 atoms, 4 bands, 211 irreducible k-points): 2 s on 4 vCPUs (Intel Xeon).", "Together these used 23 vCPU-minutes."]}}